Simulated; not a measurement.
{"formula": "La2MnVO6", "space_group": "P2_1/c", "property": "infrared spectrum", "method": {"name": "r²SCAN+U (U = 1.7 eV on Mn and 1 eV on V), from the harmonic vibrations at Γ and the Born charges, with those charges from Berry phases, and with the electronic permittivity in HSE06", "program": "dft", "known_error": "In our tests of r²SCAN on 200 measured infrared and Raman lines of 41 crystals, half of the frequencies were within 1.6% and nine in ten within 7%, soft ones worst, but no intensity was compared with a measurement; none of those tests was on a magnet."}, "notes": ["In our tests HSE06's electronic permittivity was 5% below the measured one in MnO, and 7 to 25% below PBEsol+U's in four oxides.", "By symmetry, the optical modes are 12Ag + 12Bg, seen in Raman spectra alone; and 17Au + 16Bu, seen in infrared spectra alone.", "Only a few kinds of bond are examined in naming a mode's motion, so it may also stretch others.", "The lines are at their harmonic, transverse frequencies. Stability away from Γ wasn't calculated. Intensities are areas, averaged over directions and for a mole of the formula as it's written. A relative one has the largest as 100, and is null where symmetry forbids the line. Brackets give the direction of the field that is absorbed. Only the main shares of the kinetic energy are given.", "The remaining notes are on the crystal's structure and ground state.", "In our tests on oxides, the gap in r²SCAN with a U missed measured ones by 0.5 eV on average, and was about as often too wide as too narrow.", "r²SCAN+U can choose the wrong magnetic order, or give one to a crystal that really has none."], "caution": "Some of these results are doubtful; see the notes after them.", "structure": {"cell": {"a": 5.587, "b": 5.614, "c": 9.729, "beta": 125.02}, "sites": [["La", "4e", 0.256, 0.0417, 0.7486], ["Mn", "2a", 0, 0, 0], ["V", "2d", 0.5, 0, 0.5], ["O", "4e", 0.1749, 0.0206, 0.2599], ["O", "4e", 0.2614, 0.6968, 0.0437], ["O", "4e", 0.3537, 0.2246, 0.0467]], "relaxed_in": "r²SCAN+U (U = 1.7 eV on Mn and 1 eV on V)", "starting_structure": "a calculated one from the Materials Project"}, "values": {"infrared_active_lines": 33, "strongest_line_cm-1": 365, "its_intensity_km_per_mol": 1311, "total_intensity_km_per_mol": 12492, "highest_polar_longitudinal_frequency_cm-1": 673, "lines": [{"frequency_cm-1": 82, "symmetry": "Au (∥ b)", "relative_intensity": 1, "raman_active": false, "kinetic_energy": "La 89%"}, {"frequency_cm-1": 91, "symmetry": "Ag", "relative_intensity": null, "raman_active": true, "kinetic_energy": "La 94%"}, {"frequency_cm-1": 96, "symmetry": "Bu (⊥ b)", "relative_intensity": 1, "raman_active": false, "kinetic_energy": "La 82%"}, {"frequency_cm-1": 99, "symmetry": "Bg", "relative_intensity": null, "raman_active": true, "kinetic_energy": "La 96%"}, {"frequency_cm-1": 101, "symmetry": "Au (∥ b)", "relative_intensity": 3, "raman_active": false, "kinetic_energy": "La 77%"}, {"frequency_cm-1": 123, "symmetry": "Ag", "relative_intensity": null, "raman_active": true, "kinetic_energy": "La 86%"}, {"frequency_cm-1": 128, "symmetry": "Bg", "relative_intensity": null, "raman_active": true, "kinetic_energy": "La 88%"}, {"frequency_cm-1": 129, "symmetry": "Ag", "relative_intensity": null, "raman_active": true, "kinetic_energy": "La 76%, O 24%"}, {"frequency_cm-1": 151, "symmetry": "Bu (⊥ b)", "relative_intensity": 48, "raman_active": false, "kinetic_energy": "O 45%, La 34%"}, {"frequency_cm-1": 153, "symmetry": "Au (∥ b)", "relative_intensity": 6, "raman_active": false, "kinetic_energy": "Mn 46%, O 27%, V 19%"}, {"frequency_cm-1": 158, "symmetry": "Bg", "relative_intensity": null, "raman_active": true, "kinetic_energy": "La 91%"}, {"frequency_cm-1": 160, "symmetry": "Bu (⊥ b)", "relative_intensity": 36, "raman_active": false, "kinetic_energy": "La 32%, Mn 26%, O 26%"}, {"frequency_cm-1": 163, "symmetry": "Au (∥ b)", "relative_intensity": 54, "raman_active": false, "kinetic_energy": "La 40%, O 29%, Mn 19%"}, {"frequency_cm-1": 166, "symmetry": "Bu (⊥ b)", "relative_intensity": 9, "raman_active": false, "kinetic_energy": "Mn 43%, V 24%, O 24%"}, {"frequency_cm-1": 167, "symmetry": "Bg", "relative_intensity": null, "raman_active": true, "kinetic_energy": "O 95%"}, {"frequency_cm-1": 188, "symmetry": "Au (∥ b)", "relative_intensity": 4, "raman_active": false, "kinetic_energy": "Mn 41%, V 35%, O 22%"}, {"frequency_cm-1": 188, "symmetry": "Ag", "relative_intensity": null, "raman_active": true, "kinetic_energy": "O 67%, La 33%"}, {"frequency_cm-1": 197, "symmetry": "Bg", "relative_intensity": null, "raman_active": true, "kinetic_energy": "O 99%"}, {"frequency_cm-1": 206, "symmetry": "Au (∥ b)", "relative_intensity": 72, "raman_active": false, "kinetic_energy": "O 46%, Mn 46%"}, {"frequency_cm-1": 207, "symmetry": "Ag", "relative_intensity": null, "raman_active": true, "kinetic_energy": "O 95%"}, {"frequency_cm-1": 223, "symmetry": "Bu (⊥ b)", "relative_intensity": 72, "raman_active": false, "kinetic_energy": "Mn 55%, O 42%"}, {"frequency_cm-1": 238, "symmetry": "Au (∥ b)", "relative_intensity": 7, "raman_active": false, "kinetic_energy": "O 57%, Mn 34%"}, {"frequency_cm-1": 239, "symmetry": "Bu (⊥ b)", "relative_intensity": 37, "raman_active": false, "kinetic_energy": "Mn 63%, O 32%"}, {"frequency_cm-1": 242, "symmetry": "Ag", "relative_intensity": null, "raman_active": true, "kinetic_energy": "O 97%"}, {"frequency_cm-1": 245, "symmetry": "Bu (⊥ b)", "relative_intensity": 9, "raman_active": false, "kinetic_energy": "O 40%, Mn 35%, V 19%"}, {"frequency_cm-1": 251, "symmetry": "Au (∥ b)", "relative_intensity": 29, "raman_active": false, "kinetic_energy": "Mn 62%, O 34%"}, {"frequency_cm-1": 277, "symmetry": "Bu (⊥ b)", "relative_intensity": 53, "raman_active": false, "kinetic_energy": "O 83%"}, {"frequency_cm-1": 278, "symmetry": "Bg", "relative_intensity": null, "raman_active": true, "kinetic_energy": "O 88%"}, {"frequency_cm-1": 282, "symmetry": "Au (∥ b)", "relative_intensity": 1, "raman_active": false, "kinetic_energy": "O 80%"}, {"frequency_cm-1": 295, "symmetry": "Au (∥ b)", "relative_intensity": 11, "raman_active": false, "kinetic_energy": "O 65%, V 29%"}, {"frequency_cm-1": 306, "symmetry": "Bu (⊥ b)", "relative_intensity": 29, "raman_active": false, "kinetic_energy": "O 85%"}, {"frequency_cm-1": 311, "symmetry": "Bg", "relative_intensity": null, "raman_active": true, "kinetic_energy": "O 96%"}, {"frequency_cm-1": 317, "symmetry": "Ag", "relative_intensity": null, "raman_active": true, "kinetic_energy": "O 98%"}, {"frequency_cm-1": 322, "symmetry": "Au (∥ b)", "relative_intensity": 5, "raman_active": false, "kinetic_energy": "O 63%, V 28%"}, {"frequency_cm-1": 336, "symmetry": "Bg", "relative_intensity": null, "raman_active": true, "kinetic_energy": "O 100%"}, {"frequency_cm-1": 344, "symmetry": "Bu (⊥ b)", "relative_intensity": 37, "raman_active": false, "kinetic_energy": "V 45%, O 39%"}, {"frequency_cm-1": 345, "symmetry": "Au (∥ b)", "relative_intensity": 77, "raman_active": false, "kinetic_energy": "V 57%, O 33%"}, {"frequency_cm-1": 349, "symmetry": "Ag", "relative_intensity": null, "raman_active": true, "kinetic_energy": "O 99%"}, {"frequency_cm-1": 365, "symmetry": "Bu (⊥ b)", "relative_intensity": 100, "raman_active": false, "kinetic_energy": "V 66%, O 29%"}, {"frequency_cm-1": 369, "symmetry": "Bu (⊥ b)", "relative_intensity": 96, "raman_active": false, "kinetic_energy": "V 53%, O 41%"}, {"frequency_cm-1": 404, "symmetry": "Bg", "relative_intensity": null, "raman_active": true, "kinetic_energy": "O 99%"}, {"frequency_cm-1": 412, "symmetry": "Ag", "relative_intensity": null, "raman_active": true, "kinetic_energy": "O 100%"}, {"frequency_cm-1": 413, "symmetry": "Au (∥ b)", "relative_intensity": 16, "raman_active": false, "kinetic_energy": "O 54%, V 39%"}, {"frequency_cm-1": 426, "symmetry": "Ag", "relative_intensity": null, "raman_active": true, "kinetic_energy": "O 100%"}, {"frequency_cm-1": 433, "symmetry": "Bu (⊥ b)", "relative_intensity": 3, "raman_active": false, "kinetic_energy": "O 82%"}, {"frequency_cm-1": 440, "symmetry": "Ag", "relative_intensity": null, "raman_active": true, "kinetic_energy": "O 100%"}, {"frequency_cm-1": 456, "symmetry": "Au (∥ b)", "relative_intensity": 3, "raman_active": false, "kinetic_energy": "O 96%"}, {"frequency_cm-1": 476, "symmetry": "Bu (⊥ b)", "relative_intensity": 5, "raman_active": false, "kinetic_energy": "O 94%", "motion": "stretches V–O"}, {"frequency_cm-1": 485, "symmetry": "Au (∥ b)", "relative_intensity": 46, "raman_active": false, "kinetic_energy": "O 95%", "motion": "stretches V–O"}, {"frequency_cm-1": 496, "symmetry": "Bu (⊥ b)", "relative_intensity": 38, "raman_active": false, "kinetic_energy": "O 97%", "motion": "stretches V–O"}, {"frequency_cm-1": 500, "symmetry": "Bg", "relative_intensity": null, "raman_active": true, "kinetic_energy": "O 100%"}, {"frequency_cm-1": 502, "symmetry": "Au (∥ b)", "relative_intensity": 10, "raman_active": false, "kinetic_energy": "O 92%", "motion": "stretches V–O"}, {"frequency_cm-1": 524, "symmetry": "Bu (⊥ b)", "relative_intensity": 35, "raman_active": false, "kinetic_energy": "O 96%", "motion": "stretches V–O"}, {"frequency_cm-1": 534, "symmetry": "Au (∥ b)", "relative_intensity": 2, "raman_active": false, "kinetic_energy": "O 75%, V 23%", "motion": "stretches V–O"}, {"frequency_cm-1": 551, "symmetry": "Bg", "relative_intensity": null, "raman_active": true, "kinetic_energy": "O 98%", "motion": "stretches V–O"}, {"frequency_cm-1": 615, "symmetry": "Bg", "relative_intensity": null, "raman_active": true, "kinetic_energy": "O 100%", "motion": "stretches V–O"}, {"frequency_cm-1": 619, "symmetry": "Ag", "relative_intensity": null, "raman_active": true, "kinetic_energy": "O 100%", "motion": "stretches V–O"}]}, "ground_state": {"method": "r²SCAN+U", "program": "dft", "energy_above_hull_meV_per_atom": 0, "magnetic_order": "ferromagnetic", "kind_of_order_is_decided_in_this_method": false}, "notes_on_the_results": {"notes": ["The second strongest line, at 369 cm⁻¹, is 96% as strong as the strongest, so a small error could make them change places.", "The Born charges, as means over directions and each element's atoms, are 4.31 for La, 2.58 for Mn, 5.79 for V and −2.83 for O. A line's dipole needn't follow from the mean Born charges, since their principal values run from −4.16 to −2.11 for O.", "The remaining notes are on the crystal's structure and ground state.", "The magnetic order is undecided, since the lowest states are too close to rank with confidence.", "The gap depends on the order: in r²SCAN+U and on the same k-points, another state, with opposed spins and no net moment, has a gap that is 0.09 eV wider."]}, "run_times": {"this_property": ["r²SCAN+U finite-difference Γ-point phonons with their ground state (20 atoms, 150 k-points, spin-polarised): 36 min on 16 vCPUs (AMD EPYC).", "r²SCAN+U single point with Berry-phase polarisation, 31 runs (20 atoms, 245 k-points, spin-polarised): 2.3 to 6.1 min each on 16 vCPUs (AMD EPYC), summing to 2.4 h.", "HSE06 single point (20 atoms, 36 k-points, spin-polarised): 9.0 min on 16 vCPUs (AMD EPYC).", "HSE06 DFPT permittivity and Born charges with their ground state (20 atoms, 36 k-points, spin-polarised): 50 min on 32 vCPUs (AMD EPYC).", "Together these used 77 vCPU-hours."]}}